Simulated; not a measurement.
{"material": "Eu on AlGaN₂(0001)", "family": "contacts to nitride semiconductors", "design": {"semiconductor": "AlGaN2", "face": "(0001)", "contact": "Eu"}, "method": "Our DFT code. The contact is strained by up to 7% to fit the semiconductor's face, in up to eight orientations. For each, the learned potential PET-MAD searches where the two crystals end and how their outer atoms lie. Cells are ranked by its interface energy plus its energy for straining 1 nm of the contact. The lowest four, of those within 0.4 J/m² of the lowest, are relaxed in r²SCAN with PAW at 480 eV. Each alternates semiconductor and contact, with no vacuum and two interfaces, which are searched separately. Unless the face is polar, its barrier is the mean of the two. The electrostatic potential in the semiconductor's middle places the bulk's HSE06 band edges against r²SCAN's Fermi level, and the result is the mean over the cells. A cell's k-mesh is shifted to leave out the zone's centre and its other high-symmetry points, so that r²SCAN's narrow gap holds the Fermi level back less. VASP supplied the edges' small steps from the k-mesh to the true extrema, and the valence edge's rise by spin–orbit coupling.", "check_against_measurements": {"summary": "This method failed its comparison with measurements on such contacts. Against published electron barriers of 13 contacts on GaN and AlN, it was 1.16 eV off (root mean square), though studies of n-type and p-type layers differ by more than that among themselves. Within one study, the difference between two contacts was 1.00 eV off, which is worse than the 0.42 eV of predicting none. AlGaN₂, BN, most compounds and interface energies are unchecked. That comparison came before the search was made to favour stoichiometric faces, and a rerun of most of its cases was still worse than predicting none. The calculated gaps of GaN and AlN are 3.15 and 5.61 eV, against a measured 3.43 (Liu et al., MRS Proceedings) and 6.02 (Physical Review B 82, 075208, 2010). So these values are this method's, and aren't known to be a real contact's.", "properties": {}}, "no_result": "1 of its 1 cells gave no result, as their electrons didn't reach self-consistency, their distances or energies were impossible, or their runs were lost.", "run_times": ["structure search with the learned potential PET-MAD, 3 runs (151 to 168 atoms): 567 to 916 s each on 16 vCPUs (AMD EPYC).", "r²SCAN relaxation in our DFT code (168 atoms): 4,199 s on 16 vCPUs (Intel Xeon).", "a step, with no result: 11,973 s on 60 vCPUs (Intel Xeon)."]}